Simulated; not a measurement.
{"formula": "Pd5AgAl6", "space_group": "P2/m", "property": "relaxed structure and formation energy", "method": {"name": "r²SCAN", "program": "dft", "known_error": "On alloys and other crystals with few anions or none in our tests, it missed measured formation enthalpies by 0.05 eV per atom and volumes by 1.5% on average. Its competing phases and elements may have used any of our builds. Put on one zero, their energies agreed within 0.13 meV per atom in nine of ten, but about one magnetic run in fifty ended in another state."}, "notes": ["A learned potential took the relaxation's first steps, and DFT finished it. No distortion of lower symmetry was looked for, except any that an order of spins or orbitals brings, so the crystal may be unstable against one.", "The hull is built from a list of measured and predicted phases of these elements, in the same method. Most of those were relaxed by a learned potential and then loosely by DFT, which in a few left the potential's cell as it was.", "In our tests the cohesive energies of 22 transition metals missed by 0.4 eV per atom on average, and a compound carries its elements' errors in proportion.", "The states at the Fermi level are averaged over about 0.1 eV.", "A label such as Pd1 counts that element's sites, in the structure's order.", "The formation energy is relative to fcc Pd (ferromagnetic in r²SCAN, unlike the real metal; the moments lower that metal by about 10 meV per Pd atom), fcc Ag and fcc Al.", "Our list of phases has no other structure of this formula, so none was compared."], "structure": {"cell": {"a": 4.334, "b": 6.144, "c": 6.866, "beta": 108.15}, "sites": [["Pd", "1a", 0, 0, 0], ["Pd", "2m", 0.3346, 0, 0.6695], ["Pd", "2n", 0.3344, 0.5, 0.6695], ["Ag", "1b", 0, 0.5, 0], ["Al", "2j", 0.5, 0.2418, 0], ["Al", "4o", 0.1708, 0.2465, 0.341]], "relaxed_in": "r²SCAN", "before_relaxation": {"source": "a calculated one from the Alexandria database", "space_group": "P2/m", "cell": {"a": 4.37, "b": 6.192, "c": 6.899, "beta": 107.63}, "sites": [["Pd", "1a", 0, 0, 0], ["Pd", "2m", 0.3358, 0, 0.6695], ["Pd", "2n", 0.3355, 0.5, 0.6708], ["Ag", "1b", 0, 0.5, 0], ["Al", "2j", 0.5, 0.2414, 0], ["Al", "4o", 0.1706, 0.2468, 0.3414]]}}, "values": {"formation_energy_eV_per_atom": -0.749, "energy_above_hull_meV_per_atom": 49, "cohesive_energy_eV_per_atom": 4.49, "band_gap_eV": 0.0, "states_at_fermi_level_per_eV_per_atom": 0.27, "unenhanced_sommerfeld_coefficient_mJ_per_K2_per_mol_of_atoms": 0.64, "density_g_per_cm3": 7.66, "volume_Å3_per_atom": 14.48, "magnetic_order": "none", "dimensions_of_bonding": 3, "is_polar": false, "nearest_neighbours_Å": {"Pd–Al": 2.62, "Ag–Al": 2.69}, "neighbours": {"Pd1": "8 Al (4 at 2.63 and 4 at 2.69 Å), 4 Pd (2 at 3.05 and 2 at 3.06 Å) and 2 Ag at 3.07 Å", "Pd2": "8 Al (4 at 2.62, 2 at 2.64 and 2 at 2.65 Å) and 6 Pd at 3.05 to 3.10 Å", "Pd3": "8 Al (2 at 2.65, 4 at 2.67 and 2 at 2.68 Å), 2 Ag at 3.05 and 3.06 Å and 4 Pd (2 at 3.07, 1 at 3.09 and 1 at 3.10 Å)", "Ag": "8 Al (4 at 2.69 and 4 at 2.72 Å) and 6 Pd (2 at 3.05, 2 at 3.06 and 2 at 3.07 Å)", "Al1": "6 Pd (2 at 2.62, 2 at 2.63 and 2 at 2.68 Å), 2 Ag at 2.69 Å and 6 Al at 2.97 to 3.17 Å", "Al2": "7 Pd at 2.62 to 2.69 Å, 1 Ag at 2.72 Å and 6 Al at 2.99 to 3.12 Å"}, "lowest_mixture_of_other_formulas": [{"formula": "PdAl", "space_group": "P2_13", "share_of_atoms": 0.5, "formation_energy_eV_per_atom": -0.926, "structure_is_from": "the Materials Project"}, {"formula": "Pd2Al3", "space_group": "P-3m1", "share_of_atoms": 0.417, "formation_energy_eV_per_atom": -0.804, "structure_is_from": "the Materials Project"}, {"formula": "Ag", "share_of_atoms": 0.083}], "energy_above_that_mixture_meV_per_atom": 49}, "notes_on_the_results": {"notes": ["The crystal's structure is within 0.1 Å of space group Cmmm.", "No lower state came from starting with parallel spins."]}, "run_times": {"relaxation_and_ground_state": ["The learned potential PET-MAD, first guess at the structure, which DFT may not use (12 atoms): 11 s on 4 vCPUs (AMD EPYC).", "r²SCAN single point, 2 runs (12 atoms): 14 s (200 k-points, light settings) and 17 s (48 k-points, spin-polarised) on 4 vCPUs (AMD EPYC).", "r²SCAN single point, 2 runs (12 atoms, 200 k-points, spin-polarised, light settings): 10 to 12 s each on 16 vCPUs (AMD EPYC).", "r²SCAN relaxation, 2 runs (12 atoms): 18 s (480 k-points, 5 steps) and 21 s (216 k-points, 7 steps) on 16 vCPUs (AMD EPYC).", "r²SCAN single point with band energies (12 atoms, 270 k-points, bands at 378 k-points): 16 s on 16 vCPUs (AMD EPYC).", "Together these used 23 vCPU-minutes."]}}